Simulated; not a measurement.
{"formula": "RbNaMg2Sb2", "space_group": "P4mm", "property": "refractive index and optical absorption", "method": {"name": "r²SCAN+rVV10 by independent particles, moved to HSE06's gap, without excitons, local fields, phonons or spin–orbit coupling", "program": "dft", "known_error": "In our tests on 54 crystals with direct gaps over 1.2 eV, it missed the refractive index measured below the gap by 3% on average, while Abbe numbers were about a quarter too high, and absorption near the edge was often only half the measured."}, "notes": ["If p, d or f levels of Sb form a band edge, spin–orbit coupling mixes them, which can shrink the spread between polarisations.", "The onsets share the error of HSE06's gap. In our tests on 150 semiconductors to which it gave 1 to 4 eV, HSE06 missed the measured gap by 0.3 eV on average, and was up to about 1 eV too narrow in ionic ones.", "The remaining notes are on the crystal's structure and ground state.", "The gap in r²SCAN+rVV10 is typically 20 to 30% too narrow, by our tests.", "With spin–orbit coupling a gap in r²SCAN+rVV10 is usually too narrow, so it needn't be nearer the real one than the gap without."], "caution": "Some of these results are doubtful; see the notes after them.", "structure": {"cell": {"a": 4.737, "c": 8.341}, "sites": [["Rb", "1a", 0, 0, 0], ["Na", "1b", 0.5, 0.5, 0.3155], ["Mg", "2c", 0.5, 0, 0.6329], ["Sb", "1a", 0, 0, 0.4284], ["Sb", "1b", 0.5, 0.5, 0.83]], "relaxed_in": "r²SCAN+rVV10", "starting_structure": "a calculated one from the Open Quantum Materials Database"}, "values": {"refractive_index_at_long_wavelengths": 2.79, "electronic_permittivity": 7.79, "refractive_index_at_589_nm": 3.34, "refractive_index_at_589_nm_by_polarisation": {"across c": 3.31, "along c": 3.4}, "birefringence_at_long_wavelengths": 0.05, "birefringence_at_589_nm": 0.087, "abbe_number": null, "onset_of_direct_absorption_at_1_per_μm_eV": 1.61, "onset_above_band_gap_eV": 0.09, "onset_of_direct_absorption_at_10_per_μm_eV": 2.63, "direct_absorption_at_589_nm_per_μm": 3.6, "efficiency_of_an_ideal_solar_cell_0.5_μm_thick_by_direct_absorption_percent": 27.3}, "ground_state": {"method": "r²SCAN+rVV10", "program": "dft", "energy_above_hull_meV_per_atom": 28, "magnetic_order": "none"}, "notes_on_the_results": {"notes": ["Every transition is moved up by 0.11 eV, which makes the least direct gap 1.54 eV, as in HSE06. The band gap in HSE06 is 1.52 eV, and without phonons nothing is absorbed between the two.", "The transition across r²SCAN+rVV10's least direct gap, at Γ, is allowed: its Kane energy 2|p|²/m is 4.29 eV, as a mean over polarisations (6.4 across c and 0.00 along c). That is summed over the 2 transitions within about 0.03 eV of the lowest.", "Some polarisation reaches 1 per μm at 1.58 eV, and at 2.02 eV all of them do, a spread of 0.44 eV. By axis, it is first reached at 1.58 eV across c and 2.02 eV along c.", "Up to 9 eV, the mean ε₂, smoothed by 0.1 eV, has a peak of 18 at 3.5 eV.", "Light of 589 nm lies above the direct gap, so the index there is the real part of a complex one, which we haven't tested and which can change fast with the wavelength. The mean index rises by 0.5493 from 656 to 486 nm, for an Abbe number of 4.3, which doesn't count, since the crystal absorbs at or near those wavelengths.", "Sunlight (AM1.5G) offers 28.4 mA/cm² above the band gap of 1.52 eV, of which a film 500 nm thick on a mirror, with no reflection at its front, absorbs 24.4. With only the radiative loss of a perfect absorber with that gap, a film's efficiency would be 27.3%.", "Spin–orbit coupling, which is left out, narrows the least direct gap by 0.20 eV, and may move the onsets by as much. The absorption at 589 nm could then be much stronger."]}, "run_times": {"this_property": ["HSE06 single point with band energies (6 atoms, 72 k-points, bands at 4 k-points): 21 s on 16 vCPUs (Intel Xeon).", "r²SCAN+rVV10 single point with independent-particle optics (6 atoms, 100 k-points, 50-point k-mesh for the optics, 68 bands, k·p interpolation between the k-points): 42 s on 4 vCPUs (Intel Xeon).", "r²SCAN+rVV10 single point with independent-particle optics (6 atoms, 100 k-points, 1 k-point for the optics, 11 empty bands): 22 s on 4 vCPUs (Intel Xeon).", "Together these used 9.9 vCPU-minutes."]}}